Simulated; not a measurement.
{"formula": "Sr2Pt4GeSi3", "space_group": "P-4m2", "property": "Bader charges", "method": {"name": "r²SCAN, with Bader's analysis of the density", "program": "our DFT code", "known_error": "In our tests on over 100 crystals, our DFT code's and VASP's mean charges of an element differed by 0.01 e in the median, and by about 0.3 e at most, in perchlorates, where our DFT code's match a calculation with all the electrons."}, "notes": ["Sites are numbered by element in the order of the structure's list, and are given only where an element's atoms differ by 0.05 e or more.", "A Bader charge is not an oxidation state: in a salt it's usually smaller, and in an alloy it also counts how the atoms share the space.", "Our own script averages the atoms' charges, and gives any maximum of the density on a bond between two like atoms of a non-metal or metalloid to those atoms.", "Electrons between the atoms, as in an electride, count as an atom's unless the density has a maximum there.", "The values leave out spin–orbit coupling."], "values": {"mean_charges_e": {"Sr": 1.41, "Pt": -1.35, "Ge": 0.36, "Si": 0.74}, "charges_of_unlike_sites_e": {"Pt1": -1.2, "Pt2": -1.2, "Pt3": -1.5, "Si1": 0.64, "Si2": 0.79}, "mean_basin_volumes_Å3": {"Sr": 16.8, "Pt": 24.2, "Ge": 15.5, "Si": 13.6}}, "structure": {"cell": {"a": 4.34, "c": 9.898}, "sites": [["Sr", "2g", 0, 0.5, 0.2536], ["Pt", "1a", 0, 0, 0], ["Pt", "1b", 0.5, 0.5, 0], ["Pt", "2g", 0, 0.5, 0.6271], ["Ge", "1c", 0.5, 0.5, 0.5], ["Si", "1d", 0, 0, 0.5], ["Si", "2g", 0, 0.5, 0.8769]], "relaxed_in": "r²SCAN", "starting_structure": "a calculated one from the Alexandria database"}, "ground_state": {"method": "r²SCAN", "program": "our DFT code", "energy_above_hull_meV_per_atom": 27, "magnetic_order": "none"}, "run_times": {"this_property": ["Our DFT code, r²SCAN single point with Bader charges (10 atoms, 486 k-points): 46 s on 4 vCPUs (AMD EPYC)."]}}